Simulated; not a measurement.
{"material": "ScSn₂ on AlGaAs₂(001)", "family": "metallic compounds on III–V and II–VI semiconductors", "design": {"semiconductor": "AlGaAs2", "face": "(001)", "contact": "ScSn2"}, "name": "ScSn₂ on AlGaAs₂(001)", "semiconductor": "AlGaAs2", "semiconductor_face": "(001)", "contact": "ScSn2", "contact_structure": "relaxed from COD 2003934", "contact_space_group": "I4_1/amd", "spin": "none, so any magnetic order is left out", "terminating_element": null, "segregated_element": null, "method": "Periodic cells of alternating semiconductor and contact, each with two interfaces and its own orientation of the contact, which takes the strain. The learned potential PET-MAD chose each cell's endings and arrangement. Our DFT code then relaxed all but the semiconductor's middle in r²SCAN (PAW, 480 eV). A barrier joins r²SCAN's Fermi level to the bulk's HSE06 band edges through the electrostatic potential in that middle, with spin–orbit coupling in the valence edge. It and the interface energy are means of the cell's two interfaces. The interface energy is against the bulk semiconductor and the strained contact, whose strain energy is the learned potential's, at the chemical potentials given, which are in the middle of any range that is left free, and against the pure element for any added atoms. That with no reservoir has each cell at the potentials that favour it least, of those that the two crystals allow with the difference between the two mixed elements held as given. A relaxation has settled once its forces are under 0.12 eV/Å and the next step promises under 0.03 eV, or once they are under 0.35 eV/Å and two steps have gained under 0.03 eV.", "check_against_measurements": {"summary": "This method failed its comparison with measurements on such contacts. Against 47 published barriers of cleanly laid contacts on III–V crystals, nearly all pure metals and two on an antimony-covered face, it was 0.30 eV off (root mean square), and 0.19 eV too low on average. The difference between two contacts on one crystal was 0.22 eV off, which is worse than the 0.17 eV of predicting none, though the difference between two semiconductors under one metal did beat that. These compounds, the ordered alloys and interface energies are unchecked. So these values are this method's, and aren't known to be a real contact's.", "properties": {}}, "notes": ["arsenic's chemical potential is against its layers as r²SCAN relaxed them, which lie much further apart than in grey arsenic", "every interface is clean and at 0 K; the search lets the outer 3 to 4 Å of each crystal mix, which for a reactive metal can take up most or all of the contact, as that may be only 11 Å thick", "the search is short and can miss the lowest arrangement, and the barriers have no image lowering or band bending", "the k-mesh is shifted to leave out the zone's centre, so states at a band's very edge aren't sampled; a negative barrier means that the Fermi level lies in the band, and its size is rough", "VASP supplied the band edges' small steps from the k-mesh to the true extrema, and the spin–orbit shift", "the two mixed elements' chemical potentials differ as the energies of formation of AlAs and GaAs do, or as nearly as the contact allows", "AlGaAs₂ is an ordered crystal, which stands for the alloy with equal parts", "a parent compound's calculated gap is 0.2 to 0.4 eV too narrow, so this crystal's is probably narrower than the real alloy's"], "caution": "Some of these results are doubtful; see the notes after them.", "electron_barrier_eV": 0.41, "hole_barrier_eV": 1.33, "hse06_band_gap_eV": 1.74, "interface_energy_J_per_m2": 0.04, "interface_energy_with_no_reservoir_J_per_m2": 0.76, "values_are": "means over the cells", "cells_without_a_result": 0, "barrier_standard_error_eV": 0.08, "barrier_standard_error_is": "from the 0.14 eV by which such a contact's cells usually scatter", "chemical_potentials_against_the_elements_eV": {"Al": -0.79, "Ga": -0.45, "As": -0.45, "Sc": -0.85, "Sn": -0.43}, "cells": [{"contact_face": "(001)", "contact_strains_percent": [-5.3, -5.3], "area_angstrom2": 64.5, "formula": "Al16As36Ga16Sc24Sn40", "electron_barrier_eV": 0.52, "hole_barrier_eV": 1.22, "interface_energy_J_per_m2": -0.05, "k_mesh": [4, 4, 1], "largest_force_eV_per_angstrom": 0.075, "relaxation_settled": true, "thickest_mixed_layer_angstrom": 0.0, "contact_atoms": 64, "contact_atoms_over_3.6_angstrom_from_the_semiconductors": 56, "structure_from_the_learned_potential": {"lattice_angstrom": [[8.029, 0.0, 0.0], [0.0, 8.029, 0.0], [4.002, 3.986, 46.178]], "species": ["Sn", "Sn", "Sn", "Sn", "Sn", "Sn", "Sn", "Sn", "Sc", "Sc", "Sc", "Sc", "As", "As", "As", "As", "Al", "Al", "Al", "Al", "As", "As", "As", "As", "Ga", "Ga", "Ga", "Ga", "As", "As", "As", "As", "Al", "Al", "Al", "Al", "As", "As", "As", "As", "Ga", "Ga", "Ga", "Ga", "As", "As", "As", "As", "Al", "Al", "Al", "Al", "As", "As", "As", "As", "Ga", "Ga", "Ga", "Ga", "As", "As", "As", "As", "Al", "Al", "Al", "Al", "As", "As", "As", "As", "Ga", "Ga", "Ga", "Ga", "As", "As", "As", "As", "Sc", "Sc", "Sc", "Sc", "Sn", "Sn", "Sn", "Sn", "Sn", "Sn", "Sn", "Sn", "Sc", "Sc", "Sc", "Sc", "Sn", "Sn", "Sn", "Sn", "Sn", "Sn", "Sn", "Sn", "Sc", "Sc", "Sc", "Sc", "Sn", "Sn", "Sn", "Sn", "Sn", "Sn", "Sn", "Sn", "Sc", "Sc", "Sc", "Sc", "Sn", "Sn", "Sn", "Sn", "Sn", "Sn", "Sn", "Sn", "Sc", "Sc", "Sc", "Sc"], "cartesian_positions_angstrom": [[0.009, 0.015, -14.886], [4.024, 4.029, -14.886], [0.009, 4.029, -14.886], [4.024, 0.015, -14.886], [6.032, 2.022, -14.776], [6.032, 6.036, -14.776], [2.017, 6.036, -14.776], [2.017, 2.022, -14.776], [0.01, 6.032, -12.445], [0.01, 2.018, -12.445], [4.024, 2.016, -12.445], [4.024, 6.032, -12.445], [6.028, 0.008, -11.499], [2.014, 4.023, -11.498], [2.014, 0.008, -11.499], [6.028, 4.023, -11.499], [6.026, 6.032, -9.93], [2.011, 2.017, -9.93], [6.026, 2.017, -9.93], [2.011, 6.032, -9.93], [4.017, 6.025, -8.528], [0.002, 2.012, -8.527], [0.002, 6.026, -8.527], [4.017, 2.012, -8.527], [4.016, 8.033, -7.094], [8.031, 8.033, -7.094], [4.016, 4.019, -7.093], [0.002, 4.019, -7.093], [6.024, 0.0, -5.681], [6.024, 4.015, -5.681], [2.01, 0.0, -5.68], [2.01, 4.015, -5.68], [6.022, 6.022, -4.256], [6.022, 2.007, -4.256], [2.007, 6.022, -4.256], [2.007, 2.007, -4.256], [0.0, 6.022, -2.844], [0.0, 2.007, -2.844], [4.015, 6.022, -2.844], [4.015, 2.007, -2.844], [0.0, 0.0, -1.422], [0.0, 4.015, -1.422], [4.015, 0.0, -1.422], [4.015, 4.015, -1.422], [6.022, 0.0, 0.0], [6.022, 4.015, 0.0], [2.007, 0.0, 0.0], [2.007, 4.015, 0.0], [6.022, 6.022, 1.411], [6.022, 2.007, 1.411], [2.007, 6.022, 1.411], [2.007, 2.007, 1.411], [0.0, 6.022, 2.822], [0.0, 2.007, 2.822], [4.015, 6.022, 2.822], [4.015, 2.007, 2.822], [0.0, 0.0, 4.245], [0.0, 4.015, 4.245], [4.015, 0.0, 4.245], [4.015, 4.015, 4.245], [6.022, -0.004, 5.687], [6.022, 4.011, 5.687], [2.008, -0.004, 5.687], [2.008, 4.011, 5.687], [6.019, 6.019, 7.082], [6.018, 2.004, 7.082], [2.004, 2.004, 7.082], [2.004, 6.019, 7.082], [8.025, 1.999, 8.509], [4.011, 6.014, 8.509], [8.025, 6.014, 8.509], [4.011, 1.999, 8.509], [4.014, 4.006, 9.922], [8.029, 8.021, 9.922], [8.029, 4.006, 9.922], [4.014, 8.021, 9.922], [6.02, 4.006, 11.52], [2.006, 4.006, 11.52], [2.006, 8.021, 11.52], [6.021, 8.021, 11.52], [8.017, 6.012, 12.39], [4.002, 1.997, 12.39], [8.016, 1.997, 12.39], [4.002, 6.012, 12.39], [8.023, 4.006, 14.709], [4.009, 8.02, 14.709], [4.009, 4.006, 14.709], [8.023, 8.02, 14.709], [6.015, 1.999, 14.873], [2.0, 6.013, 14.873], [6.015, 6.013, 14.873], [2.0, 1.998, 14.873], [6.016, 4.003, 17.231], [6.016, 8.017, 17.231], [2.001, 4.003, 17.231], [2.001, 8.017, 17.231], [4.007, 1.996, 17.894], [4.007, 6.011, 17.894], [8.021, 1.996, 17.894], [8.021, 6.011, 17.893], [6.015, 1.995, 19.977], [6.015, 6.01, 19.977], [2.0, 1.995, 19.977], [2.0, 6.01, 19.977], [4.009, 4.003, 20.644], [4.009, 8.017, 20.644], [8.024, 4.003, 20.644], [8.024, 8.017, 20.644], [4.01, 1.996, 23.064], [4.01, 6.011, 23.064], [8.025, 1.996, 23.064], [8.025, 6.011, 23.064], [6.016, 4.004, 23.072], [6.016, 8.018, 23.072], [2.002, 4.004, 23.072], [2.002, 8.018, 23.072], [6.018, 1.994, 25.488], [6.018, 6.008, 25.488], [2.003, 1.994, 25.488], [2.003, 6.008, 25.488], [4.009, 4.0, 26.177], [4.009, 8.015, 26.177], [8.024, 4.0, 26.177], [8.024, 8.015, 26.177], [4.008, 1.992, 28.259], [4.008, 6.007, 28.259], [8.023, 1.992, 28.259], [8.023, 6.007, 28.259], [6.017, 3.999, 28.908], [6.016, 8.014, 28.909], [2.002, 3.999, 28.908], [2.002, 8.013, 28.908]]}, "structure_relaxed_in_r2scan": {"lattice_angstrom": [[8.029, 0.0, 0.0], [0.0, 8.029, 0.0], [4.002, 3.986, 46.701]], "species": ["Sn", "Sn", "Sn", "Sn", "Sn", "Sn", "Sn", "Sn", "Sc", "Sc", "Sc", "Sc", "As", "As", "As", "As", "Al", "Al", "Al", "Al", "As", "As", "As", "As", "Ga", "Ga", "Ga", "Ga", "As", "As", "As", "As", "Al", "Al", "Al", "Al", "As", "As", "As", "As", "Ga", "Ga", "Ga", "Ga", "As", "As", "As", "As", "Al", "Al", "Al", "Al", "As", "As", "As", "As", "Ga", "Ga", "Ga", "Ga", "As", "As", "As", "As", "Al", "Al", "Al", "Al", "As", "As", "As", "As", "Ga", "Ga", "Ga", "Ga", "As", "As", "As", "As", "Sc", "Sc", "Sc", "Sc", "Sn", "Sn", "Sn", "Sn", "Sn", "Sn", "Sn", "Sn", "Sc", "Sc", "Sc", "Sc", "Sn", "Sn", "Sn", "Sn", "Sn", "Sn", "Sn", "Sn", "Sc", "Sc", "Sc", "Sc", "Sn", "Sn", "Sn", "Sn", "Sn", "Sn", "Sn", "Sn", "Sc", "Sc", "Sc", "Sc", "Sn", "Sn", "Sn", "Sn", "Sn", "Sn", "Sn", "Sn", "Sc", "Sc", "Sc", "Sc"], "cartesian_positions_angstrom": [[0.006, 0.009, -15.235], [4.02, 4.024, -15.235], [0.006, 4.024, -15.235], [4.02, 0.009, -15.235], [6.028, 2.016, -14.712], [6.028, 6.031, -14.712], [2.013, 6.031, -14.712], [2.013, 2.016, -14.712], [0.004, 6.034, -12.497], [0.004, 2.02, -12.497], [4.019, 2.02, -12.497], [4.019, 6.034, -12.497], [6.025, 0.007, -11.473], [2.011, 4.021, -11.473], [2.011, 0.007, -11.473], [6.025, 4.021, -11.473], [6.024, 6.028, -9.909], [2.01, 2.013, -9.91], [6.024, 2.013, -9.909], [2.01, 6.028, -9.91], [4.017, 6.025, -8.501], [0.002, 2.011, -8.501], [0.002, 6.025, -8.501], [4.017, 2.011, -8.501], [4.016, 8.032, -7.087], [8.031, 8.032, -7.087], [4.016, 4.018, -7.087], [0.001, 4.018, -7.087], [6.023, 0.0, -5.669], [6.023, 4.015, -5.669], [2.008, 0.0, -5.669], [2.008, 4.015, -5.669], [6.022, 6.022, -4.256], [6.022, 2.007, -4.256], [2.007, 6.022, -4.256], [2.007, 2.007, -4.256], [0.0, 6.022, -2.844], [0.0, 2.007, -2.844], [4.015, 6.022, -2.844], [4.015, 2.007, -2.844], [0.0, 0.0, -1.422], [0.0, 4.015, -1.422], [4.015, 0.0, -1.422], [4.015, 4.015, -1.422], [6.022, 0.0, 0.0], [6.022, 4.015, 0.0], [2.007, 0.0, 0.0], [2.007, 4.015, 0.0], [6.022, 6.022, 1.411], [6.022, 2.007, 1.411], [2.007, 6.022, 1.411], [2.007, 2.007, 1.411], [0.0, 6.022, 2.822], [0.0, 2.007, 2.822], [4.015, 6.022, 2.822], [4.015, 2.007, 2.822], [0.0, 0.0, 4.245], [0.0, 4.015, 4.245], [4.015, 0.0, 4.245], [4.015, 4.015, 4.245], [6.022, -0.003, 5.648], [6.022, 4.011, 5.648], [2.007, -0.003, 5.648], [2.007, 4.011, 5.648], [6.021, 6.018, 7.046], [6.021, 2.003, 7.046], [2.007, 2.003, 7.046], [2.007, 6.018, 7.046], [8.029, 2.0, 8.439], [4.014, 6.015, 8.439], [8.029, 6.015, 8.439], [4.014, 2.0, 8.439], [4.013, 4.007, 9.849], [8.028, 8.022, 9.849], [8.028, 4.007, 9.849], [4.013, 8.022, 9.849], [6.02, 4.005, 11.425], [2.006, 4.005, 11.425], [2.006, 8.02, 11.425], [6.02, 8.02, 11.425], [8.023, 6.011, 12.312], [4.008, 1.996, 12.312], [8.022, 1.996, 12.312], [4.008, 6.011, 12.312], [8.024, 4.001, 14.517], [4.01, 8.016, 14.517], [4.01, 4.001, 14.517], [8.024, 8.016, 14.517], [6.017, 1.994, 15.017], [2.002, 6.008, 15.017], [6.017, 6.008, 15.017], [2.002, 1.994, 15.017], [6.017, 4.001, 17.297], [6.017, 8.015, 17.297], [2.002, 4.001, 17.297], [2.002, 8.015, 17.297], [4.009, 1.993, 17.978], [4.009, 6.008, 17.978], [8.024, 1.993, 17.978], [8.024, 6.008, 17.978], [6.017, 1.992, 20.017], [6.017, 6.007, 20.017], [2.002, 1.992, 20.017], [2.002, 6.007, 20.017], [4.009, 3.999, 20.729], [4.009, 8.014, 20.729], [8.024, 3.999, 20.729], [8.024, 8.014, 20.729], [4.01, 1.991, 23.174], [4.01, 6.006, 23.174], [8.024, 1.991, 23.174], [8.024, 6.006, 23.174], [6.017, 3.999, 23.194], [6.017, 8.013, 23.194], [2.002, 3.999, 23.194], [2.002, 8.013, 23.194], [6.016, 1.99, 25.649], [6.016, 6.005, 25.649], [2.002, 1.99, 25.649], [2.002, 6.005, 25.649], [4.009, 3.998, 26.381], [4.009, 8.012, 26.381], [8.024, 3.998, 26.381], [8.024, 8.012, 26.381], [4.01, 1.99, 28.427], [4.01, 6.005, 28.427], [8.024, 1.99, 28.427], [8.024, 6.005, 28.427], [6.017, 3.997, 29.14], [6.017, 8.012, 29.14], [2.002, 3.997, 29.14], [2.002, 8.012, 29.14]]}}, {"contact_face": "(001)", "contact_strains_percent": [5.9, 5.9], "area_angstrom2": 80.6, "formula": "Al20As45Ga20Sc26Sn40", "electron_barrier_eV": 0.39, "hole_barrier_eV": 1.35, "interface_energy_J_per_m2": 0.06, "k_mesh": [4, 4, 1], "largest_force_eV_per_angstrom": 0.072, "relaxation_settled": true, "thickest_mixed_layer_angstrom": 0.0, "contact_atoms": 66, "contact_atoms_over_3.6_angstrom_from_the_semiconductors": 52, "structure_from_the_learned_potential": {"lattice_angstrom": [[4.015, 8.029, 0.0], [-8.029, 4.015, 0.0], [2.013, 3.989, 44.421]], "species": ["Sn", "Sn", "Sn", "Sn", "Sn", "Sn", "Sn", "Sn", "Sc", "Sc", "Sc", "Sc", "Sc", "As", "As", "As", "As", "As", "Al", "Al", "Al", "Al", "Al", "As", "As", "As", "As", "As", "Ga", "Ga", "Ga", "Ga", "Ga", "As", "As", "As", "As", "As", "Al", "Al", "Al", "Al", "Al", "As", "As", "As", "As", "As", "Ga", "Ga", "Ga", "Ga", "Ga", "As", "As", "As", "As", "As", "Al", "Al", "Al", "Al", "Al", "As", "As", "As", "As", "As", "Ga", "Ga", "Ga", "Ga", "Ga", "As", "As", "As", "As", "As", "Al", "Al", "Al", "Al", "Al", "As", "As", "As", "As", "As", "Ga", "Ga", "Ga", "Ga", "Ga", "As", "As", "As", "As", "As", "Sc", "Sc", "Sc", "Sc", "Sc", "Sn", "Sn", "Sn", "Sn", "Sn", "Sn", "Sn", "Sn", "Sc", "Sc", "Sc", "Sc", "Sn", "Sn", "Sn", "Sn", "Sn", "Sn", "Sn", "Sn", "Sc", "Sc", "Sc", "Sc", "Sn", "Sn", "Sn", "Sn", "Sn", "Sn", "Sn", "Sn", "Sc", "Sc", "Sc", "Sc", "Sn", "Sn", "Sn", "Sn", "Sn", "Sn", "Sn", "Sn", "Sc", "Sc", "Sc", "Sc"], "cartesian_positions_angstrom": [[-3.355, 4.239, -14.872], [-0.639, 7.829, -14.87], [-6.519, 5.931, -14.852], [2.513, 6.137, -14.848], [-0.127, 4.556, -14.834], [-3.877, 7.513, -14.831], [-2.224, 10.701, -14.8], [-1.778, 1.364, -14.798], [-4.008, 2.028, -12.771], [0.21, 6.222, -12.404], [-4.202, 5.843, -12.4], [-3.904, 9.763, -12.395], [-0.094, 2.29, -12.397], [-6.067, 3.984, -11.54], [2.067, 8.081, -11.539], [-2.05, 4.061, -11.509], [-1.951, 8.002, -11.509], [2.013, 4.022, -11.503], [-1.945, 10.037, -9.947], [-2.063, 2.031, -9.946], [-2.004, 6.032, -9.927], [-6.04, 6.006, -9.91], [2.032, 6.061, -9.91], [-3.975, 10.039, -8.548], [-0.034, 2.013, -8.547], [0.009, 6.024, -8.528], [-4.018, 6.028, -8.528], [0.003, 10.04, -8.496], [-4.013, 12.048, -7.104], [-4.016, 8.039, -7.094], [0.005, 4.014, -7.094], [0.002, 8.029, -7.077], [-4.013, 4.024, -7.077], [-6.026, 4.018, -5.683], [2.01, 4.015, -5.684], [2.016, 8.027, -5.683], [-2.0, 4.017, -5.68], [-2.01, 8.029, -5.681], [-2.007, 10.037, -4.256], [-6.022, 6.022, -4.256], [2.007, 6.022, -4.256], [-2.007, 2.007, -4.256], [-2.007, 6.022, -4.256], [0.0, 10.037, -2.844], [-4.015, 6.022, -2.844], [-4.015, 10.037, -2.844], [0.0, 2.007, -2.844], [0.0, 6.022, -2.844], [-4.015, 4.015, -1.422], [-4.015, 8.029, -1.422], [0.0, 0.0, -1.422], [0.0, 4.015, -1.422], [0.0, 8.029, -1.422], [-6.022, 4.015, 0.0], [2.007, 4.015, 0.0], [2.007, 8.029, 0.0], [-2.007, 4.015, 0.0], [-2.007, 8.029, 0.0], [-2.007, 10.037, 1.411], [-6.022, 6.022, 1.411], [2.007, 6.022, 1.411], [-2.007, 2.007, 1.411], [-2.007, 6.022, 1.411], [0.0, 10.037, 2.822], [-4.015, 6.022, 2.822], [-4.015, 10.037, 2.822], [0.0, 2.007, 2.822], [0.0, 6.022, 2.822], [-4.015, 4.015, 4.245], [-4.015, 8.029, 4.245], [0.0, 0.0, 4.245], [0.0, 4.015, 4.245], [0.0, 8.029, 4.245], [-6.021, 4.015, 5.688], [2.008, 4.011, 5.685], [2.008, 8.021, 5.689], [-2.005, 4.017, 5.687], [-2.008, 8.02, 5.688], [-2.01, 2.006, 7.07], [-2.009, 10.032, 7.071], [-6.012, 6.025, 7.083], [1.994, 6.01, 7.084], [-2.008, 6.018, 7.095], [-0.002, 10.03, 8.496], [-0.0, 2.012, 8.502], [-4.019, 10.015, 8.503], [-4.015, 5.984, 8.537], [-0.003, 6.041, 8.539], [4.012, 8.023, 9.891], [-3.971, 8.004, 9.913], [-0.036, 4.02, 9.915], [0.02, 8.079, 9.948], [-4.031, 3.95, 9.95], [-6.017, 8.018, 11.524], [-6.083, 3.963, 11.521], [2.065, 8.059, 11.526], [-1.943, 7.967, 11.597], [-2.067, 4.058, 11.603], [0.246, 6.101, 12.282], [-4.272, 5.911, 12.293], [-3.848, 9.849, 12.304], [-0.154, 2.169, 12.311], [0.011, 10.022, 12.758], [-0.659, 7.784, 14.75], [-3.324, 4.228, 14.753], [-3.891, 7.442, 14.802], [-0.081, 4.572, 14.802], [-6.595, 5.904, 14.802], [2.623, 6.109, 14.806], [-2.216, 10.711, 14.832], [-1.768, 1.309, 14.837], [-1.991, 6.007, 16.933], [-6.004, 8.013, 17.085], [-3.997, 1.991, 16.979], [-8.012, 3.999, 17.0], [-1.006, 2.952, 17.5], [-4.968, 4.999, 17.452], [0.983, 7.011, 17.454], [-2.974, 9.059, 17.498], [0.021, 5.042, 19.455], [-4.002, 6.969, 19.452], [-2.03, 0.937, 19.46], [-5.966, 3.044, 19.463], [-2.949, 3.984, 19.877], [-7.038, 6.008, 19.861], [-1.033, 8.031, 19.879], [-4.973, 10.022, 19.862], [-1.99, 6.014, 22.205], [-6.006, 8.021, 22.175], [-3.999, 2.0, 22.195], [-8.013, 4.007, 22.188], [-0.99, 2.997, 22.2], [-5.003, 5.027, 22.201], [1.022, 7.006, 22.202], [-2.991, 9.034, 22.2], [0.003, 4.948, 24.518], [-3.985, 7.073, 24.518], [-1.991, 1.025, 24.524], [-6.007, 2.97, 24.523], [-3.055, 4.052, 24.93], [-6.961, 6.001, 24.928], [-0.926, 7.976, 24.931], [-5.05, 10.038, 24.926], [-1.033, 3.01, 26.886], [-5.011, 5.039, 26.951], [1.02, 6.975, 26.95], [-2.958, 9.004, 26.884], [-1.992, 6.008, 27.404], [-6.012, 8.013, 27.459], [-4.006, 1.995, 27.406], [-8.018, 3.999, 27.284]]}, "structure_relaxed_in_r2scan": {"lattice_angstrom": [[4.015, 8.029, 0.0], [-8.029, 4.015, 0.0], [2.016, 3.993, 44.418]], "species": ["Sn", "Sn", "Sn", "Sn", "Sn", "Sn", "Sn", "Sn", "Sc", "Sc", "Sc", "Sc", "Sc", "As", "As", "As", "As", "As", "Al", "Al", "Al", "Al", "Al", "As", "As", "As", "As", "As", "Ga", "Ga", "Ga", "Ga", "Ga", "As", "As", "As", "As", "As", "Al", "Al", "Al", "Al", "Al", "As", "As", "As", "As", "As", "Ga", "Ga", "Ga", "Ga", "Ga", "As", "As", "As", "As", "As", "Al", "Al", "Al", "Al", "Al", "As", "As", "As", "As", "As", "Ga", "Ga", "Ga", "Ga", "Ga", "As", "As", "As", "As", "As", "Al", "Al", "Al", "Al", "Al", "As", "As", "As", "As", "As", "Ga", "Ga", "Ga", "Ga", "Ga", "As", "As", "As", "As", "As", "Sc", "Sc", "Sc", "Sc", "Sc", "Sn", "Sn", "Sn", "Sn", "Sn", "Sn", "Sn", "Sn", "Sc", "Sc", "Sc", "Sc", "Sn", "Sn", "Sn", "Sn", "Sn", "Sn", "Sn", "Sn", "Sc", "Sc", "Sc", "Sc", "Sn", "Sn", "Sn", "Sn", "Sn", "Sn", "Sn", "Sn", "Sc", "Sc", "Sc", "Sc", "Sn", "Sn", "Sn", "Sn", "Sn", "Sn", "Sn", "Sn", "Sc", "Sc", "Sc", "Sc"], "cartesian_positions_angstrom": [[-3.39, 4.2, -14.896], [-0.612, 7.866, -14.897], [-6.488, 5.913, -14.854], [2.484, 6.148, -14.853], [-0.115, 4.473, -14.807], [-3.889, 7.586, -14.805], [-2.202, 10.639, -14.794], [-1.807, 1.423, -14.795], [-4.01, 2.021, -12.792], [0.227, 6.256, -12.483], [-4.234, 5.805, -12.478], [-3.911, 9.765, -12.427], [-0.098, 2.288, -12.43], [-6.074, 3.98, -11.503], [2.065, 8.071, -11.501], [-2.071, 4.028, -11.469], [-1.941, 8.018, -11.471], [2.009, 4.019, -11.472], [-1.939, 10.04, -9.932], [-2.072, 2.009, -9.93], [-2.006, 6.024, -9.944], [-6.042, 6.006, -9.895], [2.03, 6.045, -9.894], [-3.974, 10.037, -8.526], [-0.038, 2.011, -8.526], [-0.001, 6.018, -8.515], [-4.012, 6.029, -8.515], [0.001, 10.038, -8.462], [-4.013, 12.045, -7.106], [-4.012, 8.034, -7.098], [-0.0, 4.012, -7.098], [-0.001, 8.016, -7.079], [-4.012, 4.029, -7.08], [-6.026, 4.019, -5.668], [2.008, 4.015, -5.672], [2.014, 8.026, -5.668], [-2.003, 4.017, -5.663], [-2.01, 8.028, -5.663], [-2.007, 10.037, -4.256], [-6.022, 6.022, -4.256], [2.007, 6.022, -4.256], [-2.007, 2.007, -4.256], [-2.007, 6.022, -4.256], [0.0, 10.037, -2.844], [-4.015, 6.022, -2.844], [-4.015, 10.037, -2.844], [0.0, 2.007, -2.844], [0.0, 6.022, -2.844], [-4.015, 4.015, -1.422], [-4.015, 8.029, -1.422], [0.0, 0.0, -1.422], [0.0, 4.015, -1.422], [0.0, 8.029, -1.422], [-6.022, 4.015, 0.0], [2.007, 4.015, 0.0], [2.007, 8.029, 0.0], [-2.007, 4.015, 0.0], [-2.007, 8.029, 0.0], [-2.007, 10.037, 1.411], [-6.022, 6.022, 1.411], [2.007, 6.022, 1.411], [-2.007, 2.007, 1.411], [-2.007, 6.022, 1.411], [0.0, 10.037, 2.822], [-4.015, 6.022, 2.822], [-4.015, 10.037, 2.822], [0.0, 2.007, 2.822], [0.0, 6.022, 2.822], [-4.015, 4.015, 4.245], [-4.015, 8.029, 4.245], [0.0, 0.0, 4.245], [0.0, 4.015, 4.245], [0.0, 8.029, 4.245], [-6.024, 4.018, 5.667], [2.007, 4.011, 5.672], [2.009, 8.021, 5.667], [-2.004, 4.018, 5.668], [-2.01, 8.021, 5.669], [-1.994, 2.003, 7.072], [-2.021, 10.035, 7.073], [-6.014, 6.021, 7.094], [2.0, 6.015, 7.093], [-2.007, 6.018, 7.101], [0.0, 10.033, 8.454], [0.004, 2.01, 8.497], [-4.019, 10.022, 8.498], [-4.014, 5.98, 8.519], [0.0, 6.052, 8.518], [4.014, 8.023, 9.921], [-3.964, 7.997, 9.918], [-0.044, 4.034, 9.918], [0.003, 8.095, 9.94], [-4.012, 3.938, 9.944], [-6.018, 8.022, 11.506], [-6.053, 3.936, 11.482], [2.037, 8.091, 11.483], [-1.921, 7.945, 11.587], [-2.084, 4.08, 11.593], [0.308, 6.108, 12.359], [-4.325, 5.916, 12.361], [-3.787, 9.793, 12.388], [-0.209, 2.228, 12.384], [0.013, 10.021, 12.752], [-0.584, 7.811, 14.747], [-3.407, 4.206, 14.745], [-3.897, 7.517, 14.804], [-0.094, 4.501, 14.802], [-6.515, 5.873, 14.763], [2.523, 6.15, 14.763], [-2.193, 10.661, 14.845], [-1.796, 1.357, 14.846], [-1.994, 6.007, 16.86], [-6.008, 8.014, 17.053], [-4.001, 1.992, 16.973], [-8.013, 4.004, 16.946], [-0.997, 2.978, 17.483], [-4.98, 5.009, 17.428], [0.995, 7.006, 17.424], [-2.989, 9.04, 17.484], [0.029, 5.053, 19.454], [-4.014, 6.965, 19.453], [-2.036, 0.929, 19.448], [-5.963, 3.058, 19.45], [-2.952, 3.987, 19.882], [-7.054, 6.006, 19.879], [-1.034, 8.029, 19.883], [-4.96, 10.026, 19.878], [-1.992, 6.01, 22.195], [-6.007, 8.016, 22.177], [-4.0, 1.994, 22.184], [-8.014, 4.003, 22.2], [-0.996, 2.998, 22.188], [-5.003, 5.01, 22.189], [1.021, 7.01, 22.19], [-2.989, 9.023, 22.189], [0.01, 4.954, 24.492], [-3.995, 7.067, 24.493], [-1.989, 1.035, 24.5], [-6.011, 2.957, 24.5], [-3.06, 4.045, 24.925], [-6.96, 5.993, 24.928], [-0.925, 7.978, 24.925], [-5.054, 10.043, 24.927], [-1.011, 3.001, 26.886], [-5.004, 5.024, 26.947], [1.016, 6.994, 26.946], [-2.975, 9.017, 26.887], [-1.993, 6.01, 27.383], [-6.009, 8.017, 27.516], [-4.0, 1.995, 27.466], [-8.015, 4.002, 27.313]]}}, {"contact_face": "(001)", "contact_strains_percent": [-5.3, -5.3], "area_angstrom2": 80.6, "formula": "Al20As45Ga20Sc31Sn49", "electron_barrier_eV": 0.31, "hole_barrier_eV": 1.43, "interface_energy_J_per_m2": 0.12, "k_mesh": [4, 4, 1], "largest_force_eV_per_angstrom": 0.079, "relaxation_settled": true, "thickest_mixed_layer_angstrom": 2.1, "contact_atoms": 80, "contact_atoms_over_3.6_angstrom_from_the_semiconductors": 68, "structure_from_the_learned_potential": {"lattice_angstrom": [[4.015, 8.029, 0.0], [-8.029, 4.015, 0.0], [2.446, 1.715, 47.014]], "species": ["Sn", "Sn", "Sn", "Sn", "Sn", "Sn", "Sn", "Sn", "Sn", "Sc", "Sc", "Sc", "Sc", "Sc", "As", "As", "As", "As", "As", "Al", "Al", "Al", "Al", "Al", "As", "As", "As", "As", "As", "Ga", "Ga", "Ga", "Ga", "Ga", "As", "As", "As", "As", "As", "Al", "Al", "Al", "Al", "Al", "As", "As", "As", "As", "As", "Ga", "Ga", "Ga", "Ga", "Ga", "As", "As", "As", "As", "As", "Al", "Al", "Al", "Al", "Al", "As", "As", "As", "As", "As", "Ga", "Ga", "Ga", "Ga", "Ga", "As", "As", "As", "As", "As", "Al", "Al", "Al", "Al", "Al", "As", "As", "As", "As", "As", "Ga", "Ga", "Ga", "Ga", "Sc", "Ga", "As", "As", "As", "As", "As", "Sc", "Sc", "Sn", "Sc", "Sc", "Sc", "Sn", "Sn", "Sn", "Sn", "Sn", "Sn", "Sn", "Sn", "Sn", "Sc", "Sc", "Sc", "Sc", "Sc", "Sn", "Sn", "Sn", "Sn", "Sn", "Sn", "Sn", "Sn", "Sn", "Sn", "Sc", "Sc", "Sc", "Sc", "Sc", "Sn", "Sn", "Sn", "Sn", "Sn", "Sn", "Sn", "Sn", "Sn", "Sn", "Sc", "Sc", "Sc", "Sc", "Sc", "Sn", "Sn", "Sn", "Sn", "Sn", "Sn", "Sn", "Sn", "Sn", "Sn", "Sc", "Sc", "Sc", "Sc", "Sc"], "cartesian_positions_angstrom": [[-0.003, 6.005, -15.149], [-3.767, 3.857, -14.99], [-0.746, 3.189, -14.964], [3.764, 8.178, -14.983], [0.724, 8.825, -14.971], [-2.798, 6.752, -14.926], [-5.235, 9.301, -14.915], [-2.154, 9.802, -14.918], [-5.873, 6.262, -14.914], [-4.103, 5.825, -12.459], [-3.912, 10.24, -12.462], [-0.089, 10.09, -12.436], [0.115, 1.958, -12.429], [0.013, 6.042, -12.295], [2.017, 4.035, -11.554], [-2.002, 8.026, -11.555], [-1.994, 4.05, -11.545], [2.009, 8.016, -11.544], [-6.015, 4.018, -11.48], [-2.003, 2.021, -9.975], [-2.021, 6.055, -9.927], [2.027, 6.009, -9.926], [-6.028, 6.097, -9.915], [-1.993, 9.982, -9.917], [-3.994, 2.014, -8.541], [-0.014, 2.007, -8.54], [-4.02, 6.031, -8.524], [0.002, 6.025, -8.536], [-4.003, 10.035, -8.525], [-0.005, 4.02, -7.096], [-4.013, 4.018, -7.092], [-4.013, 12.048, -7.092], [0.01, 8.031, -7.096], [-4.013, 8.033, -7.078], [-6.02, 4.015, -5.686], [2.003, 4.014, -5.683], [2.012, 8.029, -5.683], [-2.008, 4.015, -5.683], [-1.998, 8.03, -5.683], [-2.007, 10.037, -4.256], [-6.022, 6.022, -4.256], [2.007, 6.022, -4.256], [-2.007, 2.007, -4.256], [-2.007, 6.022, -4.256], [0.0, 10.037, -2.844], [-4.015, 6.022, -2.844], [-4.015, 10.037, -2.844], [0.0, 2.007, -2.844], [0.0, 6.022, -2.844], [-4.015, 4.015, -1.422], [-4.015, 8.029, -1.422], [0.0, 0.0, -1.422], [0.0, 4.015, -1.422], [0.0, 8.029, -1.422], [-6.022, 4.015, 0.0], [2.007, 4.015, 0.0], [2.007, 8.029, 0.0], [-2.007, 4.015, 0.0], [-2.007, 8.029, 0.0], [-2.007, 10.037, 1.411], [-6.022, 6.022, 1.411], [2.007, 6.022, 1.411], [-2.007, 2.007, 1.411], [-2.007, 6.022, 1.411], [0.0, 10.037, 2.822], [-4.015, 6.022, 2.822], [-4.015, 10.037, 2.822], [0.0, 2.007, 2.822], [0.0, 6.022, 2.822], [-4.015, 4.015, 4.245], [-4.015, 8.029, 4.245], [0.0, 0.0, 4.245], [0.0, 4.015, 4.245], [0.0, 8.029, 4.245], [-6.016, 3.995, 5.692], [2.0, 4.014, 5.672], [2.003, 7.988, 5.709], [-2.005, 4.057, 5.673], [-2.004, 8.021, 5.694], [-2.011, 2.034, 7.004], [-6.022, 6.022, 7.04], [-1.995, 10.019, 7.094], [-2.0, 6.037, 7.122], [1.928, 5.963, 7.136], [-4.04, 9.886, 8.476], [-3.955, 2.05, 8.47], [-0.045, 2.117, 8.464], [-3.996, 6.01, 8.631], [-0.066, 6.019, 8.648], [3.945, 7.978, 9.629], [0.186, 8.117, 9.907], [-4.027, 3.907, 10.076], [-3.63, 8.077, 10.136], [-6.156, 6.374, 10.269], [-0.176, 4.348, 10.502], [-6.297, 3.939, 11.28], [2.248, 8.083, 11.385], [-1.63, 8.486, 11.501], [-2.434, 4.052, 11.98], [-4.841, 7.478, 12.296], [-3.737, 9.97, 12.829], [0.739, 9.604, 12.957], [0.994, 6.307, 12.944], [0.254, 3.469, 13.064], [-2.054, 6.56, 13.213], [-4.928, 4.87, 13.251], [-7.199, 3.599, 15.31], [-1.34, 1.965, 15.366], [-2.795, 8.6, 15.425], [0.143, 7.917, 15.447], [-4.264, 2.912, 15.48], [-6.355, 6.477, 15.507], [2.342, 5.459, 15.504], [-0.719, 4.93, 15.573], [-3.519, 5.764, 15.689], [-2.382, 4.089, 17.965], [-4.776, 7.36, 17.954], [0.815, 6.474, 17.968], [-1.587, 9.772, 17.951], [0.056, 0.938, 17.916], [0.434, 3.701, 18.616], [-1.968, 6.933, 18.595], [-4.384, 10.181, 18.54], [1.234, 9.299, 18.494], [-5.191, 4.545, 18.601], [-0.774, 5.322, 20.688], [-3.185, 8.544, 20.657], [2.432, 7.737, 20.647], [-3.984, 2.891, 20.635], [-6.394, 6.121, 20.714], [-1.182, 2.509, 21.338], [-3.581, 5.718, 21.325], [2.043, 4.927, 21.333], [-0.371, 8.133, 21.355], [-2.784, 11.343, 21.352], [-4.787, 7.332, 23.762], [0.831, 6.526, 23.758], [-1.573, 9.737, 23.773], [0.038, 0.907, 23.762], [-2.375, 4.113, 23.763], [0.433, 3.716, 23.756], [-1.981, 6.925, 23.76], [-4.384, 10.143, 23.765], [1.238, 9.331, 23.763], [-5.18, 4.517, 23.758], [-6.385, 6.121, 26.177], [-0.777, 5.313, 26.179], [-3.182, 8.533, 26.169], [2.441, 7.724, 26.19], [-3.98, 2.901, 26.171], [2.036, 4.926, 26.831], [-0.391, 8.108, 26.884], [-2.758, 11.356, 26.892], [-1.17, 2.494, 26.829], [-3.586, 5.716, 26.898], [0.433, 3.712, 28.916], [-2.014, 6.924, 29.047], [-4.409, 10.164, 28.934], [1.252, 9.304, 28.928], [-5.153, 4.515, 29.062], [-4.822, 7.369, 29.489], [0.786, 6.501, 29.629], [-1.577, 9.733, 29.571], [0.073, 0.924, 29.622], [-2.34, 4.071, 29.483]]}, "structure_relaxed_in_r2scan": {"lattice_angstrom": [[4.015, 8.029, 0.0], [-8.029, 4.015, 0.0], [2.457, 1.71, 47.043]], "species": ["Sn", "Sn", "Sn", "Sn", "Sn", "Sn", "Sn", "Sn", "Sn", "Sc", "Sc", "Sc", "Sc", "Sc", "As", "As", "As", "As", "As", "Al", "Al", "Al", "Al", "Al", "As", "As", "As", "As", "As", "Ga", "Ga", "Ga", "Ga", "Ga", "As", "As", "As", "As", "As", "Al", "Al", "Al", "Al", "Al", "As", "As", "As", "As", "As", "Ga", "Ga", "Ga", "Ga", "Ga", "As", "As", "As", "As", "As", "Al", "Al", "Al", "Al", "Al", "As", "As", "As", "As", "As", "Ga", "Ga", "Ga", "Ga", "Ga", "As", "As", "As", "As", "As", "Al", "Al", "Al", "Al", "Al", "As", "As", "As", "As", "As", "Ga", "Ga", "Ga", "Ga", "Sc", "Ga", "As", "As", "As", "As", "As", "Sc", "Sc", "Sn", "Sc", "Sc", "Sc", "Sn", "Sn", "Sn", "Sn", "Sn", "Sn", "Sn", "Sn", "Sn", "Sc", "Sc", "Sc", "Sc", "Sc", "Sn", "Sn", "Sn", "Sn", "Sn", "Sn", "Sn", "Sn", "Sn", "Sn", "Sc", "Sc", "Sc", "Sc", "Sc", "Sn", "Sn", "Sn", "Sn", "Sn", "Sn", "Sn", "Sn", "Sn", "Sn", "Sc", "Sc", "Sc", "Sc", "Sc", "Sn", "Sn", "Sn", "Sn", "Sn", "Sn", "Sn", "Sn", "Sn", "Sn", "Sc", "Sc", "Sc", "Sc", "Sc"], "cartesian_positions_angstrom": [[-0.012, 6.015, -15.18], [-3.769, 3.828, -14.978], [-0.728, 3.205, -15.009], [3.765, 8.21, -14.98], [0.711, 8.822, -15.014], [-2.827, 6.727, -14.953], [-5.224, 9.335, -14.942], [-2.152, 9.824, -14.931], [-5.883, 6.234, -14.937], [-4.088, 5.826, -12.482], [-3.937, 10.236, -12.483], [-0.136, 10.07, -12.467], [0.151, 1.978, -12.465], [0.015, 6.023, -12.335], [2.019, 4.012, -11.502], [-2.008, 8.032, -11.504], [-1.999, 4.043, -11.5], [2.009, 8.01, -11.498], [-6.018, 4.016, -11.45], [-2.004, 2.013, -9.96], [-2.011, 6.05, -9.915], [2.017, 6.0, -9.913], [-6.034, 6.073, -9.89], [-1.988, 9.987, -9.893], [-3.989, 2.014, -8.511], [-0.02, 2.005, -8.51], [-4.015, 6.029, -8.503], [0.002, 6.023, -8.508], [-4.007, 10.032, -8.505], [-0.007, 4.018, -7.094], [-4.011, 4.017, -7.092], [-4.016, 12.044, -7.093], [0.011, 8.029, -7.094], [-4.013, 8.031, -7.081], [-6.021, 4.015, -5.67], [2.003, 4.014, -5.667], [2.011, 8.028, -5.663], [-2.008, 4.016, -5.663], [-2.0, 8.031, -5.667], [-2.007, 10.037, -4.256], [-6.022, 6.022, -4.256], [2.007, 6.022, -4.256], [-2.007, 2.007, -4.256], [-2.007, 6.022, -4.256], [0.0, 10.037, -2.844], [-4.015, 6.022, -2.844], [-4.015, 10.037, -2.844], [0.0, 2.007, -2.844], [0.0, 6.022, -2.844], [-4.015, 4.015, -1.422], [-4.015, 8.029, -1.422], [0.0, 0.0, -1.422], [0.0, 4.015, -1.422], [0.0, 8.029, -1.422], [-6.022, 4.015, 0.0], [2.007, 4.015, 0.0], [2.007, 8.029, 0.0], [-2.007, 4.015, 0.0], [-2.007, 8.029, 0.0], [-2.007, 10.037, 1.411], [-6.022, 6.022, 1.411], [2.007, 6.022, 1.411], [-2.007, 2.007, 1.411], [-2.007, 6.022, 1.411], [0.0, 10.037, 2.822], [-4.015, 6.022, 2.822], [-4.015, 10.037, 2.822], [0.0, 2.007, 2.822], [0.0, 6.022, 2.822], [-4.015, 4.015, 4.245], [-4.015, 8.029, 4.245], [0.0, 0.0, 4.245], [0.0, 4.015, 4.245], [0.0, 8.029, 4.245], [-6.014, 3.989, 5.661], [2.0, 4.009, 5.653], [1.996, 7.996, 5.692], [-2.003, 4.06, 5.658], [-2.002, 8.013, 5.674], [-1.999, 2.039, 7.016], [-6.023, 6.006, 7.033], [-1.993, 10.017, 7.086], [-1.985, 6.038, 7.14], [1.929, 5.967, 7.134], [-4.038, 9.898, 8.435], [-3.958, 2.068, 8.454], [-0.014, 2.12, 8.43], [-4.011, 6.022, 8.574], [-0.05, 6.028, 8.656], [3.95, 7.981, 9.608], [0.209, 8.14, 9.913], [-4.012, 3.943, 10.047], [-3.696, 8.077, 10.145], [-6.148, 6.383, 10.285], [-0.173, 4.407, 10.579], [-6.274, 3.932, 11.214], [2.262, 8.078, 11.356], [-1.659, 8.463, 11.45], [-2.459, 4.029, 11.957], [-4.867, 7.47, 12.343], [-3.651, 9.968, 12.816], [0.779, 9.582, 12.979], [0.904, 6.327, 12.934], [0.271, 3.487, 13.102], [-2.135, 6.55, 13.18], [-4.948, 4.813, 13.266], [-7.173, 3.592, 15.304], [-1.296, 2.024, 15.336], [-2.81, 8.59, 15.399], [0.149, 7.961, 15.526], [-4.237, 2.919, 15.476], [-6.339, 6.47, 15.515], [2.309, 5.46, 15.493], [-0.739, 5.005, 15.541], [-3.524, 5.778, 15.682], [-2.375, 4.072, 17.943], [-4.749, 7.354, 17.948], [0.812, 6.458, 18.006], [-1.584, 9.768, 17.945], [0.067, 0.943, 17.923], [0.448, 3.696, 18.631], [-1.965, 6.921, 18.651], [-4.369, 10.18, 18.592], [1.231, 9.284, 18.566], [-5.175, 4.542, 18.647], [-0.773, 5.302, 20.705], [-3.177, 8.544, 20.688], [2.436, 7.725, 20.684], [-3.976, 2.891, 20.666], [-6.381, 6.13, 20.707], [-1.174, 2.496, 21.353], [-3.576, 5.713, 21.35], [2.044, 4.919, 21.348], [-0.363, 8.118, 21.356], [-2.783, 11.355, 21.351], [-4.78, 7.332, 23.785], [0.833, 6.524, 23.77], [-1.57, 9.736, 23.789], [0.044, 0.897, 23.773], [-2.374, 4.107, 23.784], [0.436, 3.711, 23.76], [-1.976, 6.926, 23.746], [-4.378, 10.136, 23.742], [1.238, 9.329, 23.757], [-5.176, 4.515, 23.739], [-6.383, 6.125, 26.171], [-0.778, 5.31, 26.168], [-3.187, 8.528, 26.173], [2.446, 7.729, 26.174], [-3.969, 2.907, 26.174], [2.031, 4.935, 26.836], [-0.372, 8.116, 26.844], [-2.768, 11.348, 26.843], [-1.16, 2.49, 26.848], [-3.58, 5.717, 26.846], [0.439, 3.713, 28.917], [-2.003, 6.932, 28.948], [-4.404, 10.161, 28.894], [1.254, 9.308, 28.9], [-5.152, 4.505, 28.954], [-4.814, 7.36, 29.468], [0.779, 6.51, 29.652], [-1.578, 9.732, 29.593], [0.09, 0.913, 29.643], [-2.339, 4.081, 29.468]]}}], "notes_on_the_results": {"notes": ["in cells 1, 2 and 3 the two interfaces together are rich in the semiconductor's anions, as the search could choose among a face's endings and add atoms; a real contact with fewer to draw on could have another barrier", "in 1 of its 3 cells the two crystals have mixed, so the interface isn't abrupt: the barrier there is that of the mixed layer found, and not of the contact's own crystal and face, and the interface energy includes the heat of that reaction, as far as this thin cell and short search let it go", "the search could add or remove atoms at the chemical potentials given, as if from a reservoir, and the interface energy includes what that gained; had the two crystals been their only source, with pure elements left over or the alloy's proportions shifted, the same cells would give 0.76 J/m², or less if those elements reacted in turn", "along (001) this ordered alloy is a stack of pure planes, and the search tried only three of each face's four endings, so which parent compound's layer meets the contact, and a surplus of up to a plane, may come from that limit or from only a slight preference"]}, "run_times": ["structure search with the learned potential PET-MAD, 3 runs (132 to 165 atoms): 687 to 835 s each on 16 vCPUs (AMD EPYC, Intel Xeon).", "r²SCAN relaxation in our DFT code, 3 runs (132 to 165 atoms): 160 to 422 s each on 16 vCPUs (Intel Xeon).", "r²SCAN single point in our DFT code (132 atoms): 1,563 s on 16 vCPUs (Intel Xeon).", "r²SCAN single point in our DFT code, 2 runs (151 to 165 atoms): 110 to 171 s each on 60 vCPUs (AMD EPYC)."]}